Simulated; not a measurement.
{"formula": "C3H9Br2N", "space_group": "P2_1/c", "property": "electric field gradients and quadrupole couplings", "method": {"name": "r²SCAN+rVV10", "program": "dft", "known_error": "In our tests on 74 crystals, 83 quadrupole couplings of various elements lay typically 10% from the measured ones, and within 25% four times in five, though small ones can be far off."}, "notes": ["The gradients are for atoms at rest. Vzz is the tensor's principal value of largest size. A coupling is the size of eQVzz/h, for the isotope's tabulated quadrupole moment Q (Stone, IAEA, INDC(NDS)-0833, 2021). A site's number counts its element's sites in the structure's order.", "Our tests had no ²H, and no ¹⁴N in a molecule. Where water or a CH₃, NH₃ or NH₄ group turns, a measured coupling is an average, and can be far smaller.", "The remaining notes are on the crystal's structure and ground state.", "In a crystal of molecules, the gap in r²SCAN+rVV10 was typically 35 to 45% narrower than by G₀W₀ in our tests."], "caution": "Some of these results are doubtful; see the notes after them.", "values": {"sites": {"C1": {"Vzz_1e21_V_per_m2": 3.56, "asymmetry": 0.28}, "C2": {"Vzz_1e21_V_per_m2": 4.01, "asymmetry": 0.05}, "C3": {"Vzz_1e21_V_per_m2": 4.59, "asymmetry": 0.34}, "H1": {"Vzz_1e21_V_per_m2": 2.71, "asymmetry": 0.04, "isotope": "2H", "quadrupole_coupling_size_MHz": 0.187, "highest_NQR_line_MHz": 0.142}, "H2": {"Vzz_1e21_V_per_m2": 2.68, "asymmetry": 0.08, "isotope": "2H", "quadrupole_coupling_size_MHz": 0.185, "highest_NQR_line_MHz": 0.143}, "H3": {"Vzz_1e21_V_per_m2": 2.67, "asymmetry": 0.08, "isotope": "2H", "quadrupole_coupling_size_MHz": 0.184, "highest_NQR_line_MHz": 0.142}, "H4": {"Vzz_1e21_V_per_m2": 2.66, "asymmetry": 0.07, "isotope": "2H", "quadrupole_coupling_size_MHz": 0.184, "highest_NQR_line_MHz": 0.141}, "H5": {"Vzz_1e21_V_per_m2": 2.62, "asymmetry": 0.06, "isotope": "2H", "quadrupole_coupling_size_MHz": 0.181, "highest_NQR_line_MHz": 0.139}, "H6": {"Vzz_1e21_V_per_m2": 2.75, "asymmetry": 0.08, "isotope": "2H", "quadrupole_coupling_size_MHz": 0.19, "highest_NQR_line_MHz": 0.146}, "H7": {"Vzz_1e21_V_per_m2": 2.68, "asymmetry": 0.05, "isotope": "2H", "quadrupole_coupling_size_MHz": 0.185, "highest_NQR_line_MHz": 0.141}, "H8": {"Vzz_1e21_V_per_m2": 2.61, "asymmetry": 0.01, "isotope": "2H", "quadrupole_coupling_size_MHz": 0.181, "highest_NQR_line_MHz": 0.136}, "H9": {"Vzz_1e21_V_per_m2": 2.34, "asymmetry": 0.03, "isotope": "2H", "quadrupole_coupling_size_MHz": 0.161, "highest_NQR_line_MHz": 0.123}, "N": {"Vzz_1e21_V_per_m2": -2.23, "asymmetry": 0.92, "isotope": "14N", "quadrupole_coupling_size_MHz": 1.1, "highest_NQR_line_MHz": 1.08}, "Br1": {"Vzz_1e21_V_per_m2": 72.3, "asymmetry": 0.02, "Vzz_axis": "towards a neighbouring C", "isotope": "79Br", "quadrupole_coupling_size_MHz": 539, "highest_NQR_line_MHz": 270}, "Br2": {"Vzz_1e21_V_per_m2": 3.83, "asymmetry": 0.9, "Vzz_axis": "at 22° to the line to its nearest atom, an H", "isotope": "79Br", "quadrupole_coupling_size_MHz": 28.6, "highest_NQR_line_MHz": 16.1}}}, "structure": {"cell": {"a": 5.43, "b": 8.609, "c": 14.648, "beta": 105.66}, "sites": [["C", "4e", 0.0016, 0.184, 0.3934], ["C", "4e", 0.0294, 0.5906, 0.2692], ["C", "4e", 0.1462, 0.7405, 0.04], ["H", "4e", -0.016, 0.2639, 0.5292], ["H", "4e", 0.0895, -0.0083, 0.2612], ["H", "4e", 0.0924, 0.1849, 0.2188], ["H", "4e", 0.139, 0.2296, 0.8832], ["H", "4e", 0.1079, 0.0791, 0.4224], ["H", "4e", 0.1673, 0.5604, 0.3356], ["H", "4e", 0.2964, 0.6609, 0.0337], ["H", "4e", 0.2888, 0.734, 0.2314], ["H", "4e", 0.2891, 0.5522, 0.19], ["N", "4e", 0.1704, 0.6424, 0.2009], ["Br", "4e", 0.3161, 0.5608, 0.5834], ["Br", "4e", 0.4597, 0.1454, 0.6315]], "relaxed_in": "r²SCAN+rVV10", "starting_structure": "a measured one from the Crystallography Open Database"}, "ground_state": {"method": "r²SCAN+rVV10", "program": "dft", "energy_above_hull_meV_per_atom": 92, "magnetic_order": "none"}, "notes_on_the_results": {"notes": ["By Löwdin's projections, Br1's p orbital along the axis of Vzz holds 1.23 electrons, and the two across it 1.96 each on average; Br2's p orbital along the axis of Vzz holds 1.87 electrons, and the two across it 1.92 each on average. These counts move charge from anions to cations, so they compare only between sites with like neighbours, and to about 0.03 electron. In our tests such counts followed large changes of a gradient, but not always those of about 10%.", "Where the asymmetry is near 1, Vzz's sign and axis say little.", "The remaining notes are on the crystal's structure and ground state.", "The crystal's relaxation moved far from the starting structure.", "Its volume ends 7% smaller and its cell's b ends 10% shorter than in the measured structure from which it began. The calculation leaves out thermal and zero-point expansion."]}, "run_times": {"this_property": ["r²SCAN+rVV10 single point with electric field gradients (60 atoms, 60 k-points): 9 s on 16 vCPUs (AMD EPYC).", "r²SCAN+rVV10 single point (60 atoms, 60 k-points): 32 s on 16 vCPUs (Intel Xeon).", "Together these used 11 vCPU-minutes."]}}